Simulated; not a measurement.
{"formula": "Mg2CrV3O8", "space_group": "R-3", "property": "refractive index and optical absorption", "method": {"name": "r²SCAN+U by independent particles, moved to HSE06's gap, without excitons, local fields, phonons or spin–orbit coupling", "program": "dft", "known_error": "We have no test on magnets, and in our tests on 54 other crystals with direct gaps over 1.2 eV, it missed the refractive index measured below the gap by 3% on average."}, "notes": ["The onsets share the error of HSE06's gap. In our tests on 44 magnetic insulators of 3d metals, HSE06 missed the measured gap, mostly an edge of absorption, by 0.7 eV on average, and was usually too wide.", "Coordinates of k are in the reciprocal axes of the conventional cell.", "The remaining notes are on the crystal's structure and ground state.", "In our tests on oxides, the gap in r²SCAN with a U missed measured ones by 0.5 eV on average, and was about as often too wide as too narrow.", "r²SCAN+U can choose the wrong magnetic order, or give one to a crystal that really has none.", "With a U, an order of the d orbitals can distort a crystal far more than it really does."], "caution": "Some of these results are doubtful; see the notes after them.", "values": {"refractive_index_at_long_wavelengths": 2.04, "electronic_permittivity": 4.16, "refractive_index_at_589_nm": 2.13, "refractive_index_at_589_nm_by_polarisation": {"across c": 2.18, "along c": 2.03}, "birefringence_at_long_wavelengths": 0.082, "birefringence_at_589_nm": 0.145, "abbe_number": 11, "onset_of_direct_absorption_at_1_per_μm_eV": 2.95, "onset_above_band_gap_eV": 0.18, "onset_of_direct_absorption_at_10_per_μm_eV": 3.02, "direct_absorption_at_589_nm_per_μm": 0, "efficiency_of_an_ideal_solar_cell_0.5_μm_thick_by_direct_absorption_percent": 4.9}, "structure": {"cell": {"a": 5.946, "c": 14.558}, "sites": [["Mg", "6c", 0, 0, 0.3745], ["Cr", "3a", 0, 0, 0], ["V", "9d", 0.5, 0, 0.5], ["O", "6c", 0, 0, 0.2388], ["O", "18f", 0.0274, 0.5053, 0.7516]], "relaxed_in": "r²SCAN+U (U = 1 eV on Cr and 1 eV on V)", "starting_structure": "a guess, made by putting other elements into another crystal's structure, and relaxing or resizing it with learned potentials"}, "ground_state": {"method": "r²SCAN+U", "program": "dft", "energy_above_hull_meV_per_atom": 2, "magnetic_order": "ferrimagnetic"}, "notes_on_the_results": {"notes": ["Every transition is moved up by 1.58 eV, which makes the least direct gap 2.95 eV, as in HSE06. The band gap in HSE06 is 2.77 eV, and without phonons nothing is absorbed between the two.", "The transition across r²SCAN+U's least direct gap, at a point near k = (0.23, 0.16, 1.36), is weak: its Kane energy 2|p|²/m is 0.02 eV, as a mean over polarisations (0.03 across c and 0.00 along c). No transition at that point up to 3.0 eV higher has a mean Kane energy of 1 eV. But absorption is strong just above that gap, so the transition across the least direct gap doesn't describe the edge.", "The polarisations' onsets lie close together: their spread, from where one reaches 1 per μm to where all do, is 0.04 eV.", "Up to 10 eV, the mean ε₂, smoothed, has peaks of 2.8 at 3.4 eV, 1.4 at 6.0 eV and 7.6 at 9.0 eV.", "Sunlight (AM1.5G) offers 3.4 mA/cm² above the band gap of 2.77 eV, of which a film 500 nm thick on a mirror, with no reflection at its front, absorbs 2.2 by direct transitions. With only the radiative loss of a perfect absorber with that gap, a film's efficiency would be 4.9%. That is as uncertain as the absorption near the edge.", "The shift exceeds the gap that it corrects, so the strength of the absorption near the edge is uncertain. Where that absorption is strong, the index is uncertain too, even at long wavelengths. In a magnet one shift for all transitions is crude, and those within an ion's own shell, which colour many such crystals, are missing.", "The remaining notes are on the crystal's structure and ground state.", "The crystal's structure is within 0.1 Å of space group R-3m.", "The crystal's relaxation began in space group R-3m with 14 atoms in the primitive cell, and didn't keep that symmetry."]}, "run_times": {"this_property": ["HSE06 single point with band energies (14 atoms, 4×4×4 k-mesh, bands at 2 k-points, spin-polarised): 61 s on 16 vCPUs (AMD EPYC).", "r²SCAN+U single point with independent-particle optics, 2 runs (14 atoms, 7×7×7 k-mesh, spin-polarised): 39 s (1 k-point for the optics, 38 empty bands) and 4.3 min (56 empty bands) on 16 vCPUs (AMD EPYC).", "Together these used 96 vCPU-minutes."]}}